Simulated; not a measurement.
{"formula": "Gd2Hf2O7", "space_group": "C2/m", "property": "phonon spectrum", "method": {"name": "harmonic phonons by finite displacements in r²SCAN", "program": "The DFT code for the forces and phonopy 4.13 for the interpolation, with our own scripts for the force constants and sums", "known_error": "In our tests of r²SCAN on magnetic insulators, mostly with a U, the highest optical frequency at Γ, without any longitudinal shift, was typically 1% from the measured one and at worst 35% (17 crystals), and the entropy, which lacks the spins' part, up to 22% too low (4)."}, "notes": ["The force constants are from frozen waves at 6 distinct wavevectors, on a superlattice that is at least 11 Å across.", "The LO–TO splitting is from Born charges and ε∞ found by perturbation theory with PBEsol, on the crystal as relaxed in PBEsol, so the longitudinal modes and the highest frequency are less sure than the rest.", "The optical frequencies at Γ are without the shift of the longitudinal modes.", "The sums over the modes are given whether or not the crystal survives to each temperature, and leave out anharmonicity, thermal expansion and the spins' part.", "An instability between the calculated wavevectors could be missed, as could a weak one to a uniform strain.", "The Debye temperature is that of a Debye spectrum with the same mean frequency, and can lie far from the usual one, which rests on the sound waves.", "Wavevectors q are in the reciprocal axes of the conventional cell. After ≡ comes the shortest equivalent one.", "The values leave out spin–orbit coupling.", "The remaining notes are on the crystal's structure and ground state.", "The gap in r²SCAN is typically 20 to 30% too narrow, by our tests.", "r²SCAN can choose the wrong magnetic order, or give one to a crystal that really has none."], "caution": "Some of these results are doubtful; see the notes after them.", "values": {"has_imaginary_modes": false, "highest_frequency_cm-1": 893, "optical_frequencies_at_gamma_cm-1": [66, 108, 110, 127, 135, 139, 159, 175, 180, 208, 211, 230, 232, 252, 269, 302, 320, 320, 342, 371, 387, 443, 490, 509, 588, 617, 630, 635, 756, 839], "highest_longitudinal_frequency_at_gamma_cm-1": 893, "frequencies_at_zone_boundary_cm-1": {"q = (1/2, 1/2, 0)": [31, 69, 80, 96, 101, 118, 128, 135, 136, 161, 172, 176, 209, 215, 221, 227, 243, 268, 317, 319, 330, 366, 399, 403, 437, 486, 548, 587, 631, 633, 705, 743, 883], "q = (1, 0, 1/2) ≡ (0, 1, 1/2)": [42, 69, 80, 81, 97, 100, 124, 126, 141, 145, 162, 200, 200, 204, 214, 236, 244, 275, 328, 337, 346, 365, 417, 422, 444, 444, 548, 555, 581, 666, 718, 747, 845], "q = (0, 0, 1/2)": [45, 53, 72, 81, 107, 113, 113, 139, 161, 166, 173, 174, 191, 219, 226, 227, 234, 287, 296, 296, 335, 341, 417, 418, 422, 464, 565, 603, 623, 632, 733, 750, 843], "q = (1, 0, 0) ≡ (0, 1, 0)": [63, 79, 85, 90, 92, 115, 126, 146, 146, 156, 169, 180, 208, 215, 220, 232, 246, 263, 279, 296, 382, 383, 387, 399, 435, 453, 528, 584, 630, 654, 731, 754, 846], "q = (1/2, 1/2, 1/2)": [63, 69, 75, 101, 102, 111, 119, 137, 154, 161, 167, 169, 193, 206, 215, 234, 252, 292, 308, 316, 348, 358, 416, 424, 425, 458, 554, 557, 601, 689, 695, 737, 867]}, "dispersion_cm-1": {"(ζ, 0, 0)": {"ζ = 0": [0, 0, 0, 66, 108, 110, 127, 135, 141, 159, 175, 180, 208, 211, 230, 236, 252, 269, 320, 320, 335, 342, 387, 443, 450, 490, 575, 588, 617, 635, 650, 756, 890], "ζ = 1/2*": [63, 67, 69, 93, 98, 111, 126, 130, 136, 154, 177, 187, 209, 211, 213, 237, 256, 256, 317, 318, 331, 367, 397, 416, 453, 470, 546, 591, 612, 653, 690, 748, 885], "ζ = 1": [63, 79, 85, 90, 92, 115, 126, 146, 146, 156, 169, 180, 208, 215, 220, 232, 246, 263, 279, 296, 382, 383, 387, 399, 435, 453, 528, 584, 630, 654, 731, 754, 846]}, "(0, ζ, 0)": {"ζ = 0": [0, 0, 0, 66, 108, 110, 127, 139, 147, 159, 175, 181, 208, 213, 230, 232, 252, 269, 302, 320, 342, 353, 371, 387, 443, 509, 521, 588, 630, 635, 742, 756, 839], "ζ = 1/2*": [28, 39, 61, 94, 105, 114, 123, 142, 156, 157, 164, 185, 208, 212, 224, 232, 243, 270, 287, 310, 357, 370, 377, 394, 438, 489, 516, 605, 612, 649, 737, 755, 843], "ζ = 1": [63, 79, 85, 90, 92, 115, 126, 146, 146, 156, 169, 180, 208, 215, 220, 232, 246, 263, 279, 296, 382, 383, 387, 399, 435, 453, 528, 584, 630, 654, 731, 754, 846]}, "(0, 0, ζ)": {"ζ = 0": [0, 0, 0, 66, 110, 111, 127, 135, 144, 159, 175, 180, 208, 211, 230, 252, 253, 269, 310, 320, 320, 342, 373, 387, 443, 490, 587, 588, 617, 635, 723, 756, 840], "ζ = 1/4*": [28, 40, 62, 66, 102, 106, 135, 144, 146, 148, 176, 184, 208, 215, 224, 231, 245, 282, 303, 305, 335, 338, 392, 399, 437, 480, 573, 599, 619, 634, 727, 754, 842], "ζ = 1/2": [45, 53, 72, 81, 107, 113, 113, 139, 161, 166, 173, 174, 191, 219, 226, 227, 234, 287, 296, 296, 335, 341, 417, 418, 422, 464, 565, 603, 623, 632, 733, 750, 843]}}, "density_of_states": {"bin_width_cm-1": 50, "percent_of_modes": [2, 11, 14, 11, 12, 5, 8, 5, 8, 3, 2, 5, 3, 3, 5, 1, 1, 2]}, "mean_frequency_cm-1": 320, "mean_frequency_by_element_cm-1": {"Gd": 142, "Hf": 174, "O": 412}, "debye_temperature_of_the_mean_frequency_K": 613, "widest_gap_cm-1": 83, "branch_groups": [{"branches": 32, "range_cm-1": [0, 756], "kinetic_energy_percent": {"O": 63, "Gd": 19, "Hf": 19}}, {"branches": 1, "range_cm-1": [839, 893], "kinetic_energy_percent": {"O": 98}}], "zero_point_energy_meV_per_atom": 59.4, "vibrational_free_energy_meV_per_atom": {"50 K": 59, "100 K": 57, "200 K": 44, "298 K": 24, "600 K": -76, "1000 K": -265}, "vibrational_entropy_J_per_K_mol_atoms": {"50 K": 2.3, "100 K": 7.2, "200 K": 16.4, "298 K": 23.7, "600 K": 39.0, "1000 K": 51.2}, "isochoric_heat_capacity_J_per_K_mol_atoms": {"50 K": 4.4, "100 K": 10.0, "200 K": 16.5, "298 K": 19.9, "600 K": 23.3, "1000 K": 24.3}, "isochoric_specific_heat_at_298_K_J_per_g_K": 0.279, "mean_on_site_force_constant_N_per_m": {"Gd": 236, "Hf": 500, "O": 202}, "rms_displacement_along_one_axis_at_298_K_Å": null, "rms_displacement_along_one_axis_at_0_K_Å": null, "rms_displacement_by_axis_at_298_K_Å": null}, "measured": ["Measured on Gd2Hf2O7 (Fd-3m): heat capacity 224.2 J/(mol K) (298.15 K, adiabatic calorimetry).", "Measured on Gd2Hf2O7 (Fd-3m): highest zone-centre phonon 767 cm⁻¹ (powder, Raman)."], "structure": {"cell": {"a": 6.945, "b": 9.613, "c": 5.563, "beta": 100.14}, "sites": [["Gd", "4g", 0, 0.3085, 0], ["Hf", "4i", 0.2558, 0, 0.3999], ["O", "2c", 0, 0, 0.5], ["O", "4i", 0.4417, 0, 0.7254], ["O", "8j", 0.2316, 0.1703, 0.202]], "relaxed_in": "r²SCAN", "starting_structure": "a calculated one from the Alexandria database"}, "ground_state": {"method": "r²SCAN", "program": "dft", "energy_above_hull_meV_per_atom": 117, "magnetic_order": "antiferromagnetic"}, "notes_on_the_results": {"notes": ["No mode is imaginary at the wavevectors that were calculated. Between them the interpolation dips to 12i cm⁻¹ in a few modes, which is probably its own error. Calculated directly at q = (0, 1/4, 1/8), where it gave 6i, the lowest mode is 22 cm⁻¹.", "The zone's boundary is listed only where a wave doubles the cell. The softest mode there has 46% of its kinetic energy on Hf, 43% on Gd and 11% on O.", "The displacements are unsettled and may be far off, and the sums at 50 to 200 K are less sure than the rest, since they rest on the longest waves, which the interpolation makes too soft.", "The forces are those of its calculated antiferromagnetic order at 0 K.", "The dispersion's lines are in the reciprocal axes of the conventional cell, and run from Γ up to the wave that doubles the primitive cell. A point with * is interpolated, which is least sure for the lowest branches, and can make a real mode imaginary. At ζ = 0 the longitudinal modes have their shift for that direction. Here the interpolation may well make the lowest modes too soft.", "The remaining notes are on the crystal's structure and ground state.", "The crystal lies 117 meV per atom above another structure of this formula, one from the Materials Project in space group Fd-3m."]}, "run_times": {"this_property": ["r²SCAN single point, 23 runs (11 atoms, 4×4×4 k-mesh, spin-polarised): 37 to 53 s each on 4 vCPUs (AMD EPYC), summing to 17 min.", "r²SCAN single point, 86 runs (spin-polarised): from 22 s (22 atoms, 32 k-points) to 3.4 min (88 atoms, 12 k-points) on 16 vCPUs (AMD EPYC), summing to 84 min.", "PBEsol single point, 2 runs (11 atoms, spin-polarised): 19 s (48 k-points) and 53 s (240 k-points) on 4 vCPUs (AMD EPYC).", "PBEsol relaxation (11 atoms, 48 k-points, spin-polarised, 6 steps): 27 s on 4 vCPUs (AMD EPYC).", "PBEsol single point with band energies, 2 runs (11 atoms, 240 k-points, spin-polarised): 16 s (bands at 10 k-points) and 22 s (bands at 104 k-points) on 16 vCPUs (AMD EPYC).", "PBEsol DFPT permittivity and Born charges with their ground state (11 atoms, 48 k-points, further k-points of its own for the field's response, spin-polarised): 28 s on 16 vCPUs (AMD EPYC).", "phonopy, phonon spectrum and thermal properties from given force constants (11 atoms): 4 s on 4 vCPUs (AMD EPYC).", "phonopy, phonon density of states from given force constants (11 atoms): 3 s on 4 vCPUs (AMD EPYC).", "phonopy, phonon dispersion from given force constants (11 atoms): 2 s on 4 vCPUs (AMD EPYC).", "Together these used 24 vCPU-hours."]}}